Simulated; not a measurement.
{"formula": "CuMn2(PO4)3", "space_group": "P-1", "property": "refractive index and optical absorption", "method": {"name": "r²SCAN+U by independent particles, moved to HSE06's gap, without excitons, local fields, phonons or spin–orbit coupling", "program": "dft", "known_error": "We have no test on magnets, and in our tests on 54 other crystals with direct gaps over 1.2 eV, it missed the refractive index measured below the gap by 3% on average."}, "notes": ["HSE06 can hold up moments and open a false gap in a compound that is really a metal, as many with one d electron or a mixed valence are.", "The onsets share the error of HSE06's gap. In our tests on 44 magnetic insulators of 3d metals, HSE06 missed the measured gap, mostly an edge of absorption, by 0.7 eV on average, and was usually too wide.", "Coordinates of k are in the reciprocal axes of the conventional cell.", "The remaining notes are on the crystal's structure and ground state.", "r²SCAN binds monovalent Cu in oxides too weakly against divalent Cu and the metal, by about 0.1 eV for each Cu atom in our test against measurement. So it makes Cu₂O unstable against CuO and Cu, though the real one is stable.", "r²SCAN+U can choose the wrong magnetic order, or give one to a crystal that really has none.", "With a U, an order of the d orbitals can distort a crystal far more than it really does."], "caution": "Some of these results are doubtful; see the notes after them.", "structure": {"cell": {"a": 8.076, "b": 8.341, "c": 8.351, "alpha": 60.43, "beta": 61.3, "gamma": 87.26}, "sites": [["Cu", "1a", 0, 0, 0], ["Cu", "1e", 0.5, 0.5, 0], ["Mn", "2i", 0.0603, 0.3525, 0.2953], ["Mn", "2i", 0.4307, 0.1385, 0.7166], ["P", "2i", 0.2425, 0.0472, 0.1985], ["P", "2i", 0.2601, 0.7627, 0.7699], ["P", "2i", 0.2755, 0.4763, 0.4661], ["O", "2i", 0.0552, 0.689, 0.8366], ["O", "2i", 0.0729, 0.8843, 0.3946], ["O", "2i", 0.0945, 0.4917, 0.6326], ["O", "2i", 0.2228, 0.0931, 0.9991], ["O", "2i", 0.2365, 0.919, 0.8298], ["O", "2i", 0.2533, 0.2324, 0.1964], ["O", "2i", 0.2623, 0.4888, 0.2817], ["O", "2i", 0.2939, 0.2725, 0.5902], ["O", "2i", 0.3347, 0.6072, 0.8909], ["O", "2i", 0.392, 0.8651, 0.5234], ["O", "2i", 0.4444, 0.0147, 0.1518], ["O", "2i", 0.4547, 0.6338, 0.3488]], "relaxed_in": "r²SCAN+U (U = 1.7 eV on Mn)", "starting_structure": "a calculated one from the Alexandria database"}, "values": {"refractive_index_at_long_wavelengths": 1.97, "electronic_permittivity": 3.87, "refractive_index_at_589_nm": 2.09, "refractive_index_at_589_nm_by_polarisation": {"at 44° from b": 2.02, "at 11° from c": 2.1, "at 30° from a": 2.14}, "birefringence_at_long_wavelengths": 0.102, "birefringence_at_589_nm": 0.122, "abbe_number": null, "onset_of_direct_absorption_at_1_per_μm_eV": 2.63, "onset_above_band_gap_eV": 0.09, "onset_of_direct_absorption_at_10_per_μm_eV": 3.03, "direct_absorption_at_589_nm_per_μm": 0, "efficiency_of_an_ideal_solar_cell_0.5_μm_thick_by_direct_absorption_percent": 9.4}, "ground_state": {"method": "r²SCAN+U", "program": "dft", "energy_above_hull_meV_per_atom": 50, "magnetic_order": "ferrimagnetic", "kind_of_order_is_decided_in_this_method": false}, "notes_on_the_results": {"notes": ["Those differ slightly, which adds to the error of any difference between the runs, and can by itself fail a check.", "Every transition is moved up by 1.49 eV, which makes the least direct gap 2.60 eV, as in HSE06. The band gap in HSE06 is 2.53 eV, and without phonons nothing is absorbed between the two.", "The transition across r²SCAN+U's least direct gap, at the zone-boundary point k = (0.5, 0, 0.5), is weak: its Kane energy 2|p|²/m is 0.02 eV, as a mean over polarisations. The first transition at that point whose mean Kane energy is 1 eV or more lies 2.54 eV higher.", "Some polarisation reaches 1 per μm at 2.60 eV, and at 2.69 eV all of them do, a spread of 0.09 eV. The first polarisation lies at 35° from a and the last at 58° from b, 80° apart.", "Up to 10 eV, the mean ε₂, smoothed by 0.1 eV, has peaks of 2.5 at 4.1 eV, 2.9 at 4.8 eV and 2.0 at 6.9 eV.", "The mean index rises by 0.1614 from 656 to 486 nm, for an Abbe number of 6.7, which doesn't count, since the crystal absorbs at or near those wavelengths.", "Sunlight (AM1.5G) offers 5.8 mA/cm² above the band gap of 2.53 eV, of which a film 500 nm thick on a mirror, with no reflection at its front, absorbs 4.6 by direct transitions. With only the radiative loss of a perfect absorber with that gap, a film's efficiency would be 9.4%. That is as uncertain as the absorption near the edge.", "The shift exceeds the gap that it corrects, so the strength of the absorption near the edge is uncertain. Where that absorption is strong, the index is uncertain too, even at long wavelengths. In a magnet one shift for all transitions is crude, and those within an ion's own shell, which colour many such crystals, are missing.", "The remaining notes are on the crystal's structure and ground state.", "The crystal's relaxation moved far from the starting structure.", "The crystal's relaxation began in space group R-3c with 36 atoms in the primitive cell, and didn't keep that symmetry.", "The magnetic order is undecided, since the lowest states are too close to rank with confidence.", "The crystal has moments on Cu, which has no U, and in our tests on such compounds the gap in r²SCAN+U was typically a third of HSE06's."]}, "run_times": {"this_property": ["HSE06 single point with band energies (36 atoms, 3×3×3 k-mesh, bands at 9 k-points, spin-polarised): 39 min on 16 vCPUs (AMD EPYC).", "PBEsol+U single point, 6 runs (36 atoms, 8 k-points, spin-polarised): 11 to 18 s each on 4 vCPUs (AMD EPYC), summing to 88 s.", "PBEsol+U search for the lowest filling of the orbitals (36 atoms, 8 k-points, spin-polarised, light settings): 19 s on 4 vCPUs (AMD EPYC).", "HSE06 single point with band energies (36 atoms, 3×3×3 k-mesh, bands at 9 k-points, spin-polarised): 2.5 min on 16 vCPUs (AMD EPYC).", "r²SCAN+U single point with independent-particle optics (36 atoms, 6×6×6 k-mesh, 259 bands, k·p interpolation between the k-points, spin-polarised): 5.5 min on 16 vCPUs (AMD EPYC).", "r²SCAN+U single point with independent-particle optics (36 atoms, 6×6×6 k-mesh, 1 k-point for the optics, 65 empty bands, spin-polarised): 5.4 min on 16 vCPUs (AMD EPYC).", "Together these used 14 vCPU-hours."]}}